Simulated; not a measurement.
{"formula": "GdSiO3(OH)", "space_group": "P2_1/c", "property": "magnetic ground state among collinear orders", "method": {"name": "r²SCAN", "program": "dft", "known_error": "On compounds whose moments are Gd's in our tests, it told rightly whether a magnet has a net moment or is an antiferromagnet in 74 of 88, and gave a net moment to 14 of the 68 antiferromagnets. Its competing phases and elements may have used any of our builds. Put on one zero, their energies agreed within 0.13 meV per atom in nine of ten, but about one magnetic run in fifty ended in another state."}, "notes": ["The moments are spins alone, and a site's is that within a sphere whose radius is about 0.4 of its atom's shortest bond.", "The gap in r²SCAN is typically 20 to 30% too narrow, by our tests."], "caution": "Some of these results are doubtful; see the notes after them.", "values": {"magnetic_order": "antiferromagnetic", "kind_of_order_is_decided_in_this_method": true, "net_moment_μB_per_formula_unit": 0.0, "site_moments_μB": {"Gd": [6.86, -6.86]}, "list_of_orders": [{"order": "the ground state's order (spins opposed in all of the Gd–Gd pairs at 3.60 Å, all at 3.77 Å, none at 5.20 Å and 1/3 at 5.56 Å)", "energy_meV_per_magnetic_atom": -1.6}, {"order": "spins opposed in all of the Gd–Gd pairs at 3.60 Å, all at 3.77 Å, all at 5.20 Å and none at 5.56 Å", "energy_meV_per_magnetic_atom": -1.5}, {"order": "spins opposed in all of the Gd–Gd pairs at 3.60 Å, half at 3.77 Å, half at 5.20 Å and 1/3 at 5.56 Å", "energy_meV_per_magnetic_atom": -1.2}, {"order": "spins opposed in all of the Gd–Gd pairs at 3.60 Å, half at 3.77 Å, half at 5.20 Å and 2/3 at 5.56 Å", "energy_meV_per_magnetic_atom": -1.2}, {"order": "parallel spins", "energy_meV_per_magnetic_atom": 0}]}, "structure": {"cell": {"a": 7.911, "b": 6.396, "c": 6.938, "beta": 113.55}, "sites": [["Gd", "4e", 0.2175, 0.1345, 0.1126], ["H", "4e", 0.452, 0.6801, 0.8735], ["Si", "4e", 0.2414, 0.6116, 0.1297], ["O", "4e", 0.0872, 0.7072, 0.5508], ["O", "4e", 0.2221, 0.0546, 0.7945], ["O", "4e", 0.2711, 0.0296, 0.4519], ["O", "4e", 0.4436, 0.7425, 0.2492]], "relaxed_in": "r²SCAN", "starting_structure": "a calculated one from the Open Quantum Materials Database"}, "ground_state": {"method": "r²SCAN", "program": "dft", "energy_above_hull_meV_per_atom": 22}, "notes_on_the_results": {"notes": ["By their coarse meshes of k-points, the list's energies can be several meV off.", "Spins are opposed in all of the Gd–Gd pairs at 3.60 Å and in all at 3.77 Å. The spins form alternating (010) layers, 1.5 to 1.7 Å apart.", "This is the lowest state found from 14 collinear starts. The list's distances and energies, per Gd, are from rougher runs with fewer k-points, on the structure relaxed from parallel spins. With the full k-points, and relaxed only where that promised a gain, this state lies 1.6 meV per Gd below parallel spins. Relaxing this order promised next to no gain, so its structure is the one to which the parallel start relaxed. The list leaves out further states, from −0.8 up."]}}